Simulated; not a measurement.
{"formula": "Na3Yb2(BO3)3", "space_group": "Amm2", "property": "relaxed structure and formation energy", "method": {"name": "r²SCAN", "program": "our DFT code", "known_error": "On oxides and halides in our tests, it missed measured formation enthalpies by 0.07 eV per atom and volumes by 1% on average. Its competing phases and elements may have used any of our builds. Put on one zero, their energies agreed within 0.13 meV per atom in nine of ten, but about one magnetic run in fifty ended in another state."}, "notes": ["A learned potential took the relaxation's first steps, and DFT finished it. No distortion of lower symmetry was looked for, except any that an order of spins or orbitals brings, so the crystal may be unstable against one.", "The values with spin–orbit coupling rest on a further run, with no atom moved and the spins started along c. All the others leave it out. In our tests on six compounds, our DFT code and VASP differed by 0.01 eV per atom on average in the coupling's effect on the formation energy.", "The hull is built from a list of measured and predicted phases of these elements, in the same method. Most of those were relaxed by a learned potential and then loosely by DFT, which in a few left the potential's cell as it was.", "A label such as Na1 counts that element's sites, in the structure's order.", "The formation energy is relative to bcc Na, fcc Yb, α-rhombohedral B and O₂ molecules.", "Our list of phases has no other structure of this formula, so none was compared.", "r²SCAN binds trivalent Yb too weakly, by about 0.6 eV for each Yb atom beyond its usual error, and divalent YbCl₂ by 0.4, in our tests against measurement. It also puts Yb's filled 4f levels too high, which narrows the gap of a compound of divalent Yb or closes it.", "Its gap is called direct or indirect in the zone of the magnetic cell, which is twice as large as the crystal's primitive cell and folds its bands.", "Beside the open 4f shell of trivalent Ce, Eu or Yb, the gap in r²SCAN usually opens at the 4f levels, and was 4 to 8 times too narrow in our tests on five oxides.", "With spin–orbit coupling a gap in r²SCAN is usually too narrow, so it needn't be nearer the real one than the gap without.", "r²SCAN can choose the wrong magnetic order, or give one to a crystal that really has none."], "caution": "Some of these results are doubtful; see the notes after them.", "structure": {"cell": {"a": 5.063, "b": 10.885, "c": 6.651}, "sites": [["Na", "2a", 0, 0, 0], ["Na", "2a", 0, 0, 0.4579], ["Na", "2b", 0.5, 0, 0.7024], ["Yb", "4e", 0.5, 0.2108, 0.3437], ["B", "2b", 0.5, 0, 0.1234], ["B", "4d", 0, 0.226, 0.6643], ["O", "2b", 0.5, 0, 0.3313], ["O", "4d", 0, 0.1585, 0.2401], ["O", "4e", 0.5, 0.1097, 0.0239], ["O", "8f", 0.2379, 0.1661, 0.6346]], "relaxed_in": "r²SCAN", "before_relaxation": {"source": "a guess, made by putting other elements into another crystal's structure, and relaxing or resizing it with learned potentials", "space_group": "Amm2", "cell": {"a": 5.064, "b": 10.854, "c": 6.612}, "sites": [["Na", "2a", 0, 0, 0], ["Na", "2a", 0, 0, 0.4601], ["Na", "2b", 0.5, 0, 0.7033], ["Yb", "4e", 0.5, 0.2106, 0.3445], ["B", "2b", 0.5, 0, 0.1227], ["B", "4d", 0, 0.2256, 0.6647], ["O", "2b", 0.5, 0, 0.3319], ["O", "4d", 0, 0.1586, 0.2411], ["O", "4e", 0.5, 0.1102, 0.0228], ["O", "8f", 0.2383, 0.1656, 0.6344]]}}, "values": {"formation_energy_eV_per_atom": -2.729, "energy_above_hull_meV_per_atom": 15, "cohesive_energy_eV_per_atom": 5.75, "band_gap_eV": 0.56, "gap_is_direct": false, "least_direct_gap_eV": 0.63, "density_g_per_cm3": 5.36, "volume_Å3_per_atom": 10.78, "magnetic_order": "antiferromagnetic", "kind_of_order_is_decided_in_this_method": true, "net_moment_μB_per_formula_unit": 0.0, "formation_energy_with_spin_orbit_eV_per_atom": -2.742, "band_gap_with_spin_orbit_eV": 0.42, "dimensions_of_bonding": 3, "is_polar": true, "nearest_neighbours_Å": {"B–O": 1.35, "Na–O": 2.25, "Yb–O": 2.29}, "neighbours": {"Na1": "6 O (2 at 2.35 and 4 at 2.80 Å, the nearest two 94° apart) [6 more O at 3.26 to 3.36 Å]", "Na2": "8 O (2 at 2.25, 4 at 2.47 and 2 at 2.67 Å)", "Na3": "7 O (4 at 2.29, 2 at 2.45 and 1 at 2.47 Å)", "Yb": "9 O (7 at 2.29 to 2.40 and 2 at 2.68 Å)", "B1 and B2": "3 O at 1.35 to 1.38 Å", "O1": "1 B at 1.38 Å, 2 Yb at 2.30 Å and 3 Na (1 at 2.47 and 2 at 2.67 Å)", "O2": "1 B at 1.35 Å, 2 Na at 2.25 and 2.35 Å and 2 Yb at 2.68 Å", "O3": "1 B at 1.37 Å, 2 Yb at 2.29 and 2.39 Å and 3 Na (1 at 2.45 and 2 at 2.80 Å)", "O4": "1 B at 1.38 Å, 2 Na at 2.29 and 2.47 Å and 2 Yb at 2.34 and 2.40 Å"}, "shortest_distances_of_other_pairs_Å": {"Na–B": 2.66, "Yb–B": 2.72, "Na–Na": 3.01, "Na–Yb": 3.29, "Yb–Yb": 3.43}, "lowest_mixture_of_other_formulas": [{"formula": "Na4B2O5", "space_group": "C2/c", "share_of_atoms": 0.485, "formation_energy_eV_per_atom": -2.263, "structure_is_from": "the Materials Project"}, {"formula": "YbBO3", "space_group": "C2/c", "share_of_atoms": 0.441, "formation_energy_eV_per_atom": -3.151, "structure_is_by_analogy": true}, {"formula": "Yb2O3", "space_group": "Ia-3", "share_of_atoms": 0.073, "formation_energy_eV_per_atom": -3.469, "structure_is_from": "the Materials Project"}], "energy_above_that_mixture_meV_per_atom": 15}, "notes_on_the_results": {"notes": ["Through its 6 O, Na1 shares edges with 5 Na, 4 Yb and 2 B, and corners with 4 Yb and 2 B. Through its 8 O, Na2 shares faces with 2 Na and 4 Yb, edges with 1 Na and 2 B, and corners with 2 Na, 4 Yb and 4 B. Through its 7 O, Na3 shares faces with 2 Na and 4 Yb, edges with 2 Na and 1 B, and corners with 2 Yb and 5 B. Through its 9 O, Yb shares faces with 4 Na and 2 Yb, edges with 2 Na and 3 B, and corners with 5 Na, 3 Yb and 3 B. Through its 3 O, B1 shares edges with 3 Na and 2 Yb, and corners with 3 Na and 2 Yb. Through its 3 O, B2 shares edges with 1 Na and 2 Yb, and corners with 4 Na and 2 Yb.", "The relaxed crystal is itself among the listed phases, one built by analogy with a form of Na₃La₂B₃O₉.", "In its magnetic order, a distortion strains the crystal by up to 0.3% and shifts atoms by up to 0.02 Å, which is averaged out in the structure that is given. Before that averaging, half of Yb has 9 O at 2.28 to 2.67 Å and half has 9 O at 2.30 to 2.70 Å.", "Its band edges weren't searched for again with spin–orbit coupling, so its gap with that may be too wide."]}, "run_times": {"relaxation_and_ground_state": ["The learned potential PET-MAD, first guess at the structure, which DFT may not use (17 atoms): 17 s on 4 vCPUs (AMD EPYC).", "Our DFT code, r²SCAN single point, 9 runs: from 14 s (17 atoms, 72 k-points, light settings) to 38 s (34 atoms, 32 k-points, spin-polarised, light settings) on 4 vCPUs (Intel Xeon), summing to 4.6 min.", "Our DFT code, r²SCAN single point, 9 runs (spin-polarised): from 15 s (34 atoms, 36 k-points, light settings) to 2.5 min (34 atoms, 144 k-points) on 16 vCPUs (Intel Xeon), summing to 6.3 min.", "Our DFT code, r²SCAN relaxation, 3 runs (spin-polarised): from 26 s (34 atoms, 48 k-points, 6 steps) to 66 s (17 atoms, 192 k-points, 7 steps) on 16 vCPUs, summing to 2.4 min.", "Our DFT code, r²SCAN single point with band energies, 4 runs (34 atoms, spin-polarised): from 53 s (32 k-points, bands at 12 k-points) to 3.1 min (144 k-points, bands at 45 k-points) on 16 vCPUs (Intel Xeon), summing to 7.4 min.", "Our DFT code, r²SCAN+SOC single point with band energies (34 atoms, 32 k-points, bands at 12 k-points): 91 s on 16 vCPUs (Intel Xeon).", "Together these used 5.0 vCPU-hours."]}}